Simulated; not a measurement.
{"formula": "Fr2CuSb", "space_group": "Cmcm", "property": "electric field gradients and quadrupole couplings", "method": {"name": "r²SCAN+rVV10", "program": "dft", "known_error": "In our tests on 74 crystals, 83 quadrupole couplings of various elements lay typically 10% from the measured ones, and within 25% four times in five, though small ones can be far off."}, "notes": ["The gradients are for atoms at rest. Vzz is the tensor's principal value of largest size. A coupling is the size of eQVzz/h, for the isotope's tabulated quadrupole moment Q (Stone, IAEA, INDC(NDS)-0833, 2021).", "Spin–orbit coupling is left out, which can move the gradients at and beside Sb. In our tests it moved some heavy elements' by next to nothing, and Bi's in Bi₂Se₃ by over half.", "We haven't compared a gradient at Fr with measurement, so the known error doesn't cover it.", "The remaining notes are on the crystal's structure and ground state.", "Nearly all the compounds of Fr from which the hull is built are copies of like elements' compounds, so a missing competing phase is likelier than usual.", "Without spin–orbit coupling, a narrow gap in r²SCAN+rVV10 of a compound of Sb, Te, Hg or Tl can be too wide as well as too narrow."], "values": {"sites": {"Fr": {"Vzz_1e21_V_per_m2": -9.67, "asymmetry": 0.13}, "Cu": {"Vzz_1e21_V_per_m2": -9.04, "asymmetry": 0.22, "Vzz_axis": "towards a neighbouring Sb", "isotope": "63Cu", "quadrupole_coupling_size_MHz": 48.1, "highest_NQR_line_MHz": 24.2}, "Sb": {"Vzz_1e21_V_per_m2": -1.14, "asymmetry": 0.16, "isotope": "121Sb", "quadrupole_coupling_size_MHz": 14.9, "highest_NQR_line_MHz": 4.45}}}, "structure": {"cell": {"a": 11.959, "b": 7.772, "c": 7.022}, "sites": [["Fr", "8g", 0.165, 0.3231, 0.25], ["Cu", "4a", 0, 0, 0], ["Sb", "4c", 0, 0.7733, 0.25]], "relaxed_in": "r²SCAN+rVV10", "starting_structure": "a guess, made by putting other elements into a structure that a learned potential had relaxed, and scaling its cell"}, "ground_state": {"method": "r²SCAN+rVV10", "program": "dft", "energy_above_hull_meV_per_atom": 33, "magnetic_order": "none"}, "notes_on_the_results": {"notes": ["By Löwdin's projections, Cu's d orbitals hold 9.85 electrons, and dxy + dx²−y² − (dxz + dyz)/2 − dz² is +0.10, with z along the axis of Vzz. These counts move charge from anions to cations, so they compare only between sites with like neighbours, and to about 0.03 electron. A positive imbalance makes Vzz more positive, but uneven p orbitals, which aren't counted, often outweigh it."]}, "run_times": {"this_property": ["r²SCAN+rVV10 single point with electric field gradients (8 atoms, 128 k-points): 80 s on 4 vCPUs (Intel Xeon).", "r²SCAN+rVV10 single point (8 atoms, 128 k-points): 85 s on 4 vCPUs (Intel Xeon).", "Together these used 11 vCPU-minutes."]}}